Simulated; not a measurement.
{"formula": "Ta3InC2", "space_group": "P6_3/mmc", "property": "Bader charges", "method": {"name": "r²SCAN, with Bader's analysis of the density", "program": "our DFT code", "known_error": "In our tests on over 100 crystals, our DFT code's and VASP's mean charges of an element differed by 0.01 e in the median, and by about 0.3 e at most, in perchlorates, where our DFT code's match a calculation with all the electrons."}, "notes": ["Sites are numbered by element in the order of the structure's list, and are given only where an element's atoms differ by 0.05 e or more.", "A Bader charge is not an oxidation state: in a salt it's usually smaller, and in an alloy it also counts how the atoms share the space.", "Our own script averages the atoms' charges, and gives any maximum of the density on a bond between two like atoms of a non-metal or metalloid to those atoms.", "Electrons between the atoms, as in an electride, count as an atom's unless the density has a maximum there.", "The values leave out spin–orbit coupling."], "structure": {"cell": {"a": 3.119, "c": 19.892}, "sites": [["Ta", "2a", 0, 0, 0], ["Ta", "4f", "1/3", "2/3", 0.1281], ["In", "2b", 0, 0, 0.25], ["C", "4f", "1/3", "2/3", 0.5657]], "relaxed_in": "r²SCAN", "starting_structure": "a calculated one from the Open Quantum Materials Database"}, "values": {"mean_charges_e": {"Ta": 1.46, "In": -0.41, "C": -1.99}, "charges_of_unlike_sites_e": {"Ta1": 2.0, "Ta2": 1.19}, "mean_basin_volumes_Å3": {"Ta": 13.4, "In": 21.3, "C": 11.2}}, "ground_state": {"method": "r²SCAN", "program": "our DFT code", "energy_above_hull_meV_per_atom": 25, "magnetic_order": "none"}, "run_times": {"this_property": ["Our DFT code, r²SCAN single point with Bader charges (12 atoms, 768 k-points): 33 s on 4 vCPUs (AMD EPYC)."]}}